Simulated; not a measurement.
{"formula": "Y6As5", "space_group": "C2/m", "property": "relaxed structure and formation energy", "method": {"name": "r²SCAN+rVV10", "program": "dft"}, "notes": ["A learned potential took the relaxation's first steps, and DFT finished it. No distortion of lower symmetry was looked for, except any that an order of spins or orbitals brings, so the crystal may be unstable against one.", "The hull is built from a list of measured and predicted phases of these elements, in the same method. Most of those were relaxed by a learned potential and then loosely by DFT, which in a few left the potential's cell as it was.", "In our tests the cohesive energies of 22 transition metals missed by 0.4 eV per atom on average, and a compound carries its elements' errors in proportion.", "The states at the Fermi level are averaged over about 0.1 eV.", "A label such as Y1 counts that element's sites, in the structure's order.", "Our list of phases has no other structure of this formula, so none was compared."], "structure": {"cell": {"a": 7.055, "b": 12.201, "c": 7.058, "beta": 109.44}, "sites": [["Y", "4i", 0.2456, 0, 0.754], ["Y", "8j", 0.2465, 0.1693, 0.2482], ["As", "2a", 0, 0, 0], ["As", "4g", 0, 0.3338, 0], ["As", "4h", 0, 0.1667, 0.5]], "relaxed_in": "r²SCAN+rVV10", "before_relaxation": {"source": "a calculated one from the Alexandria database", "space_group": "C2/m", "cell": {"a": 7.087, "b": 12.257, "c": 7.096, "beta": 109.43}, "sites": [["Y", "4i", 0.246, 0, 0.7543], ["Y", "8j", 0.2466, 0.1691, 0.2487], ["As", "2a", 0, 0, 0], ["As", "4g", 0, 0.3335, 0], ["As", "4h", 0, 0.1666, 0.5]]}}, "values": {"formation_energy_eV_per_atom": -1.641, "energy_above_hull_meV_per_atom": 24, "cohesive_energy_eV_per_atom": 5.4, "band_gap_eV": 0.0, "states_at_fermi_level_per_eV_per_atom": 0.24, "unenhanced_sommerfeld_coefficient_mJ_per_K2_per_mol_of_atoms": 0.58, "density_g_per_cm3": 5.26, "volume_Å3_per_atom": 26.04, "magnetic_order": "none", "dimensions_of_bonding": 3, "is_polar": false, "nearest_neighbours_Å": {"Y–As": 2.83}, "neighbours": {"Y1": "5 As (1 at 2.83 and 4 at 2.88 Å) [YAs₅ square pyramid]", "Y2": "5 As (1 at 2.84, 2 at 2.87 and 2 at 2.89 Å) [YAs₅ square pyramid]", "As1": "6 Y (2 at 2.83 and 4 at 2.89 Å)", "As2": "6 Y (2 at 2.84, 2 at 2.88 and 2 at 2.89 Å)", "As3": "6 Y (4 at 2.87 and 2 at 2.88 Å)"}, "lowest_mixture_of_other_formulas": [{"formula": "YAs", "space_group": "Fm-3m", "share_of_atoms": 0.909, "formation_energy_eV_per_atom": -1.831, "structure_is_from": "the Materials Project"}, {"formula": "Y", "share_of_atoms": 0.091}], "energy_above_that_mixture_meV_per_atom": 24}, "notes_on_the_results": {"notes": ["Through its 5 As, each Y shares edges with 8 Y, and corners with 9 Y (Y–As–Y 91 to 180°).", "The formation energy is relative to hcp Y (ferromagnetic in r²SCAN+rVV10, unlike the real metal; the moments lower that metal by about 40 meV per Y atom) and grey As.", "The relaxed crystal is itself among the listed phases, one from Alexandria.", "No lower state came from starting with parallel spins."], "on_the_method": {"known_error": "On compounds with a large volume per atom in our tests, it missed measured formation enthalpies by 0.06 eV per atom and volumes by 1.7% on average. Its competing phases and elements may have used any of our builds. Put on one zero, their energies agreed within 0.13 meV per atom in nine of ten, but about one magnetic run in fifty ended in another state."}}, "run_times": {"relaxation_and_ground_state": ["The learned potential PET-MAD, first guess at the structure, which DFT may not use (11 atoms): 14 s on 4 vCPUs (Intel Xeon).", "r²SCAN+rVV10 single point (11 atoms, 36 k-points, spin-polarised): 22 s on 4 vCPUs (AMD EPYC).", "r²SCAN+rVV10 single point, 4 runs (11 atoms): from 6 s (5×5×5 k-mesh, light settings) to 12 s (288 k-points) on 16 vCPUs (AMD EPYC), summing to 38 s.", "r²SCAN+rVV10 relaxation (11 atoms, 135 k-points, 4 steps): 13 s on 16 vCPUs (AMD EPYC).", "r²SCAN+rVV10 single point with band energies (11 atoms, 180 k-points, bands at 230 k-points): 20 s on 16 vCPUs (AMD EPYC).", "Together these used 21 vCPU-minutes."]}}